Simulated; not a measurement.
{"formula": "Y5Ag4Al", "space_group": "P4/mmm", "property": "optical response and colour of a metal", "method": {"name": "r²SCAN", "program": "dft", "known_error": "In our tests on 21 metals, its reflectance near 633 nm missed the measured one by 4 percentage points in the median, but by 19 to 28 in copper, TiN and AuAl₂, and in an earlier test by 38 in VN."}, "notes": ["The spectrum is that of independent particles, without local fields or spin–orbit coupling. The free electrons' damping isn't calculated, but taken as 0.1 eV. The transitions between bands are smeared by 0.1 eV, and their lifetimes, which would smooth peaks and dips, are left out.", "A reflectance is a flat surface's at normal incidence, and the colour is that of its mirror reflection in daylight. They and ε are means over polarisations. The film is free-standing and has that mean ε, and the sunlight is AM1.5G. The sphere is far smaller than the wavelength, and a value for a range is a mean over photon energy.", "r²SCAN puts the filled d bands of Ag too high, so any transitions from them begin too low, in a true metal by some tenths of an eV.", "The lowest plasmon is taken as the first energy at which ε₁ rises through zero with an ε₂ under 2, or under 5 if that zero is sharp. The strongest peak of energy loss can lie far higher. Over 8 eV ε₁ often grazes zero, so the plasmon can be many eV wide, and another zero could have counted. Its energy hasn't been tested against measurement."], "values": {"unscreened_plasma_energy_of_free_electrons_eV": 3.68, "least_unscreened_plasma_energy_over_polarisations_eV": 2.59, "polarisation_of_plasmon_and_onset": "across c", "lowest_plasmon_eV": 11.6, "interband_onset_eV": null, "reflectance_percent": {"450 nm": 40, "550 nm": 49, "633 nm": 54, "650 nm": 53}, "permittivity_at_633_nm": {"ε1": -3.8, "ε2": 13}, "interband_ε2": {"0.5 eV": 98, "0.75 eV": 54, "1 eV": 24, "1.25 eV": 14, "1.5 eV": 16, "2 eV": 13, "3 eV": 8.1, "5 eV": 4.5}, "plasmonic_quality_−ε1/ε2_at_633_nm": 0.29, "colour_CIELAB": {"L*": 76, "a*": 2, "b*": 10, "C*": 10}, "sunlight_absorbed_by_an_opaque_piece_percent": 42, "daylight_through_a_10_nm_film_percent": 39, "width_of_hyperbolic_range_eV": 0.0, "absorption_of_a_small_sphere_in_water_um2_per_um3": {"400 to 700 nm": 26, "700 to 1350 nm": 7.8}, "mean_interband_ε2_from_800_to_2500_nm": 35}, "structure": {"cell": {"a": 3.61, "c": 18.241}, "sites": [["Y", "1a", 0, 0, 0], ["Y", "2g", 0, 0, 0.1999], ["Y", "2g", 0, 0, 0.4001], ["Ag", "2h", 0.5, 0.5, 0.0985], ["Ag", "2h", 0.5, 0.5, 0.3019], ["Al", "1d", 0.5, 0.5, 0.5]], "relaxed_in": "r²SCAN", "starting_structure": "a calculated one from the Alexandria database"}, "ground_state": {"method": "r²SCAN", "program": "dft", "energy_above_hull_meV_per_atom": 3, "magnetic_order": "none"}, "notes_on_the_results": {"notes": ["The free electrons' plasma energy is 3.68 eV (4.1 across c and 2.6 along c). The plasmon is given for light polarised across c, where the crystal conducts best. That polarisation's ε₁ first rises through zero at 3.16 eV, but with an ε₂ of 7.7 that is too damped to count as a plasmon. The lowest zero that is sharp, or has little loss, is the plasmon at 11.60 eV. By axis, the lowest plasmons are: none under 8 eV (a zero at 3.16 eV is too damped) across c and 5.09 eV (a zero at 0.20 eV is too damped) along c.", "Up to 8 eV, the mean ε₂ of the transitions between bands has local peaks of 112 at 0.4 eV and 6.8 at 5.9 eV. For light polarised across c, the ε₂ of the transitions between bands is already over 1 at 0.3 eV, the lowest energy that is looked at, so no onset is given. A clear window, in which it stays under 1 just above the plasmon, is looked for only where the plasmon lies under 5 eV.", "Between 0.5 and 5 eV, a small sphere of it in water absorbs with its most prominent peak at 4.96 eV, where its cross-section for each volume is 87 μm² per μm³ and ε is −1.1 + 4.4i for the polarisation that absorbs most. The sphere's plasmon needs ε₁ near −3.5 and a small ε₂.", "From 2.71 eV to 2.91 eV, ε₁ is negative for one polarisation and positive for another, and that is the widest of several such stretches. But to count as hyperbolic it has to be larger in size than ε₂ in both, and no such range is 0.05 eV wide. Within that stretch it comes nearest at 2.80 eV, where ε is −0.52 + 8.3i across c and 0.18 + 8.4i along c."]}, "run_times": {"this_property": ["r²SCAN single point with independent-particle optics (10 atoms, 288 k-points, 162 bands, k·p interpolation between the k-points): 97 s on 4 vCPUs (AMD EPYC)."]}}